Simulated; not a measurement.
{"formula": "HfTaMn", "space_group": "I4mm", "property": "orbital make-up of the electronic states", "method": {"name": "r²SCAN, with Löwdin's projections of the states", "program": "our DFT code", "known_error": "In our tests on 61 crystals, our DFT code and VASP agreed within 0.05 eV on a centre and 1 point on a share nine times in ten, but another choice of orbitals often changes a share by 10 to 60% of itself, and typically moves a centre by 0.1 eV, or by 0.3 for an early metal's d and 0.7 for a metal's p."}, "notes": ["Our DFT code projects the states on free atoms' orbitals, made orthogonal by Löwdin's method, and our own script averages over energy, so counts and shares are approximate.", "A shell's centre is the mean energy of the middle 80% of its filled states, over all its element's atoms, and its marks are the means around their 10% and 90% points. Its count includes its share of the bonds, so a formally empty shell has one too.", "Energies are from the Fermi level, and states are counted down to −12 eV, or −17 for Hf 5d and Ta 5d. A shell may have gaps between its marks, so its centre is a mean and needn't be a level. Weight in a distant band can pull a mark far out, and the centre too.", "Densities of states are of both spins, and are converged to about 5%, except beside narrow peaks and in dips. Those at the Fermi level are averaged over about 0.1 eV, so beside a steep edge they take in its tail.", "The rest of the states lies in shells that aren't named, such as most elements' outer s, or in no orbital, as between the atoms. Most metals' empty p shells aren't projected on, so their neighbours' counts and shares take in part of that weight.", "These states are calculated without spin–orbit coupling, which would split Hf 5d and Ta 5d."], "structure": {"cell": {"a": 3.13, "c": 10.086}, "sites": [["Hf", "2a", 0, 0, 0], ["Ta", "2a", 0, 0, 0.3017], ["Mn", "2a", 0, 0, 0.6635]], "relaxed_in": "r²SCAN", "starting_structure": "a calculated one from the Alexandria database"}, "values": {"filled_shells": {"Hf 5d": {"electrons_per_atom": 3.2, "centre_eV": -1.95, "lower_mark_eV": -3.9, "upper_mark_eV": -0.4}, "Ta 5d": {"electrons_per_atom": 4.0, "centre_eV": -2.06, "lower_mark_eV": -3.8, "upper_mark_eV": -0.5}, "Mn 3d": {"electrons_per_atom": 6.0, "centre_eV": -1.49, "lower_mark_eV": -3.1, "upper_mark_eV": -0.5}}, "states_at_the_fermi_level_per_eV_per_atom": 0.84, "mean_states_per_eV_per_atom_in_ranges_from_the_fermi_level": {"−1.5 to 0 eV": 1.45, "−0.3 to 0 eV": 0.86, "0 to 0.3 eV": 0.67, "0 to 1.5 eV": 0.63}, "shares_at_the_fermi_level_percent": {"Mn 3d": 30, "Ta 5d": 25, "Hf 5d": 25, "the rest": 20}, "states_at_the_fermi_level_per_eV_per_atom_of_its_element": {"Hf 5d": 0.62, "Ta 5d": 0.64, "Mn 3d": 0.76}}, "ground_state": {"method": "r²SCAN", "program": "our DFT code", "energy_above_hull_meV_per_atom": 112, "magnetic_order": "none"}, "notes_on_the_results": {"notes": ["Within 1.5 eV of the Fermi level the density of states, per eV and atom and averaged over about 0.1 eV, is highest (2.03) at −1.35 eV. It stays above half of that from −2.03 to −0.33 eV, which reaches beyond those 1.5 eV. Within 1.5 eV of the Fermi level it is lowest (0.33) at +1.00 eV.", "The remaining notes are on the crystal's structure and ground state.", "Another structure of this formula, one from Alexandria in space group Imma, lies 74 meV per atom below the crystal."]}, "run_times": {"this_property": ["Our DFT code, r²SCAN single point with density of states (3 atoms, 12×12×12 k-mesh, 22×22×22 k-mesh for the density of states): 95 s on 4 vCPUs (Intel Xeon)."]}}